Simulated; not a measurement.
{"formula": "MgAu4Zn2Sn", "space_group": "R-3m", "property": "Bader charges", "method": {"name": "r²SCAN, with Bader's analysis of the density", "program": "our DFT code", "known_error": "In our tests on over 100 crystals, our DFT code's and VASP's mean charges of an element differed by 0.01 e in the median, and by about 0.3 e at most, in perchlorates, where our DFT code's match a calculation with all the electrons."}, "notes": ["Sites are numbered by element in the order of the structure's list, and are given only where an element's atoms differ by 0.05 e or more.", "A Bader charge is not an oxidation state: in a salt it's usually smaller, and in an alloy it also counts how the atoms share the space.", "Our own script averages the atoms' charges, and gives any maximum of the density on a bond between two like atoms of a non-metal or metalloid to those atoms.", "Electrons between the atoms, as in an electride, count as an atom's unless the density has a maximum there.", "The values leave out spin–orbit coupling."], "values": {"mean_charges_e": {"Mg": 1.65, "Au": -0.84, "Zn": 0.51, "Sn": 0.68}, "charges_of_unlike_sites_e": {"Au1": -0.71, "Au2": -0.97}, "mean_basin_volumes_Å3": {"Mg": 5.5, "Au": 23.3, "Zn": 12.9, "Sn": 20.1}}, "structure": {"cell": {"a": 4.467, "c": 25.126}, "sites": [["Mg", "3a", 0, 0, 0], ["Au", "6c", 0, 0, 0.1113], ["Au", "6c", 0, 0, 0.3797], ["Zn", "6c", 0, 0, 0.267], ["Sn", "3b", 0, 0, 0.5]], "relaxed_in": "r²SCAN", "starting_structure": "a calculated one from the Alexandria database"}, "ground_state": {"method": "r²SCAN", "program": "our DFT code", "energy_above_hull_meV_per_atom": 84, "magnetic_order": "none"}, "run_times": {"this_property": ["Our DFT code, r²SCAN single point with Bader charges (8 atoms, 722 k-points): 26 s on 4 vCPUs (AMD EPYC)."]}}